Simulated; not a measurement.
{"series": "A free film of wurtzite (P6₃mc) ZnO with (11-20) faces, 10 layers of cations thick, at its crystal's own lattice, with n × (H2O taken up) on each face of the cell", "what_changes": "the number n", "about": "These values are gathered from the members' own records, and the series may have further members that aren't given here. A pair of members is compared in the methods that have both. The methods disagree on it if two put it in opposite orders, each by more than any stated margin, and it's otherwise too close to tell if one is within that margin. Signs are counted likewise. A percentage is null where the mean size is within the margin. Agreement between methods doesn't show that they're right.", "quantities": [{"quantity": "the mean surface energy of its two faces, against free H2O at 0 K, in J/m²", "methods_and_checks": ["Single points, in VASP unless another code is named, on r²SCAN+rVV10 structures that the learned potential PET-MAD searched, at 0 K with static nuclei. One-shot HSE06 is HSE06's energy and levels on r²SCAN+rVV10's orbitals, without self-consistency. r²SCAN+rVV10's adsorption energies of water, with no vibrations, against 10 heats measured on oxides' powders: 39% off on average (our mark is 25%), and 10 are too large in size; the changes between them are 59% off (mark 50%), and 26 of 33 go the right way. This missed our marks. r²SCAN+rVV10's adsorption energies of water and ammonia, with no vibrations, against 6 from thermal desorption off single faces of TiO2 and MgO: 24% off on average (our mark is 25%), and 5 are too large in size; the changes between them are 40% off (mark 50%), and 6 of 6 go the right way. This met our marks. r²SCAN+rVV10's surface energies with water, against 7 measured on powders: 62% off on average (our mark is 25%), and 0 are too large in size; the changes between them are 92% off (mark 50%), and 13 of 17 go the right way. This missed our marks. A search with twice the effort, from another seed, found a lower form, by over 0.02 J/m², in 3 of 34 films with an ending or moved ions that keep their phase. The largest gain was 0.09 J/m², or 8% of their mean surface energy. The records give the forms so found, but a film with no such start may have missed as much."], "members": [{"member": "n = 1", "r²SCAN+rVV10": 0.565, "r²SCAN": 0.454, "PBEsol": 0.328, "LDA": 0.305, "one-shot HSE06": 0.425}, {"member": "n = 2", "r²SCAN+rVV10": -0.189, "r²SCAN": -0.229, "PBEsol": -0.337, "LDA": -0.595, "one-shot HSE06": -0.184}, {"member": "n = 3", "note": "It was cut through a plane of cations, which left at least one face grooved or stepped, with its outer plane only partly filled. Its layers here are equal groups of cations in order of their heights as cut, and one may span two planes. It lies on another cut of the crystal than the one that breaks the fewest bonds, on which it ended higher or left its phase. Like films may lie on either cut, and a difference between them can be mainly due to that. The bare film that its change counts from lies on another cut of the crystal, so that change includes rearranging the film from one cut to the other. Some of its molecules are on no cation, and its levels depend on how those are turned, so they aren't compared.", "r²SCAN+rVV10": -0.649, "r²SCAN": -0.63, "PBEsol": -0.651, "LDA": -1.066, "one-shot HSE06": -0.513}, {"member": "n = 4", "note": "It was cut through a plane of cations, which left at least one face grooved or stepped, with its outer plane only partly filled. Its layers here are equal groups of cations in order of their heights as cut, and one may span two planes. It lies on another cut of the crystal than the one that breaks the fewest bonds, on which it ended higher or left its phase. Like films may lie on either cut, and a difference between them can be mainly due to that. The bare film that its change counts from lies on another cut of the crystal, so that change includes rearranging the film from one cut to the other. Some of its molecules are on no cation, and its levels depend on how those are turned, so they aren't compared.", "r²SCAN+rVV10": -0.995, "r²SCAN": -0.932, "PBEsol": -0.964, "LDA": -1.495, "one-shot HSE06": -0.766}], "agreement": {"margin": 0.02, "all methods": {"on_each_member's_sign": {"agree": 4, "disagree": 0}, "on_each_pair's_order": {"agree": 6, "disagree": 0}}, "r²SCAN against r²SCAN+rVV10": {"on_each_member's_sign": {"agree": 4, "disagree": 0}, "on_each_pair's_order": {"agree": 6, "disagree": 0}, "mean_difference": -0.0172, "mean_absolute_difference_as_percent_of_the_mean_size": 9.7, "mean_absolute_difference_in_changes_between_members_as_percent_of_their_mean_size": 11.3}, "PBEsol against r²SCAN+rVV10": {"on_each_member's_sign": {"agree": 4, "disagree": 0}, "on_each_pair's_order": {"agree": 6, "disagree": 0}, "mean_difference": -0.089, "mean_absolute_difference_as_percent_of_the_mean_size": 17.4, "mean_absolute_difference_in_changes_between_members_as_percent_of_their_mean_size": 18.5}, "LDA against r²SCAN+rVV10": {"on_each_member's_sign": {"agree": 4, "disagree": 0}, "on_each_pair's_order": {"agree": 6, "disagree": 0}, "mean_difference": -0.396, "mean_absolute_difference_as_percent_of_the_mean_size": 66.0, "mean_absolute_difference_in_changes_between_members_as_percent_of_their_mean_size": 14.2}, "one-shot HSE06 against r²SCAN+rVV10": {"on_each_member's_sign": {"agree": 4, "disagree": 0}, "on_each_pair's_order": {"agree": 6, "disagree": 0}, "mean_difference": 0.0575, "mean_absolute_difference_as_percent_of_the_mean_size": 21.3, "mean_absolute_difference_in_changes_between_members_as_percent_of_their_mean_size": 24.1}}}, {"quantity": "the film's energy over the compound's usual crystal, against free H2O at 0 K, in meV per cation", "methods_and_checks": ["Single points, in VASP unless another code is named, on r²SCAN+rVV10 structures that the learned potential PET-MAD searched, at 0 K with static nuclei. One-shot HSE06 is HSE06's energy and levels on r²SCAN+rVV10's orbitals, without self-consistency. r²SCAN+rVV10's adsorption energies of water, with no vibrations, against 10 heats measured on oxides' powders: 39% off on average (our mark is 25%), and 10 are too large in size; the changes between them are 59% off (mark 50%), and 26 of 33 go the right way. This missed our marks. r²SCAN+rVV10's adsorption energies of water and ammonia, with no vibrations, against 6 from thermal desorption off single faces of TiO2 and MgO: 24% off on average (our mark is 25%), and 5 are too large in size; the changes between them are 40% off (mark 50%), and 6 of 6 go the right way. This met our marks. r²SCAN+rVV10's surface energies with water, against 7 measured on powders: 62% off on average (our mark is 25%), and 0 are too large in size; the changes between them are 92% off (mark 50%), and 13 of 17 go the right way. This missed our marks. A search with twice the effort, from another seed, found a lower form, by over 0.02 J/m², in 3 of 34 films with an ending or moved ions that keep their phase. The largest gain was 0.09 J/m², or 8% of their mean surface energy. The records give the forms so found, but a film with no such start may have missed as much."], "members": [{"member": "n = 1", "r²SCAN+rVV10": 102.7, "r²SCAN": 82.4, "PBEsol": 59.5, "LDA": 55.4, "one-shot HSE06": 77.3}, {"member": "n = 2", "r²SCAN+rVV10": -34.3, "r²SCAN": -41.6, "PBEsol": -61.3, "LDA": -108.1, "one-shot HSE06": -33.4}, {"member": "n = 3", "note": "It was cut through a plane of cations, which left at least one face grooved or stepped, with its outer plane only partly filled. Its layers here are equal groups of cations in order of their heights as cut, and one may span two planes. It lies on another cut of the crystal than the one that breaks the fewest bonds, on which it ended higher or left its phase. Like films may lie on either cut, and a difference between them can be mainly due to that. The bare film that its change counts from lies on another cut of the crystal, so that change includes rearranging the film from one cut to the other. Some of its molecules are on no cation, and its levels depend on how those are turned, so they aren't compared.", "r²SCAN+rVV10": -117.9, "r²SCAN": -114.4, "PBEsol": -118.3, "LDA": -193.7, "one-shot HSE06": -93.1}, {"member": "n = 4", "note": "It was cut through a plane of cations, which left at least one face grooved or stepped, with its outer plane only partly filled. Its layers here are equal groups of cations in order of their heights as cut, and one may span two planes. It lies on another cut of the crystal than the one that breaks the fewest bonds, on which it ended higher or left its phase. Like films may lie on either cut, and a difference between them can be mainly due to that. The bare film that its change counts from lies on another cut of the crystal, so that change includes rearranging the film from one cut to the other. Some of its molecules are on no cation, and its levels depend on how those are turned, so they aren't compared.", "r²SCAN+rVV10": -180.7, "r²SCAN": -169.2, "PBEsol": -175.1, "LDA": -271.5, "one-shot HSE06": -139.1}], "agreement": {"margin": 3.0, "all methods": {"on_each_member's_sign": {"agree": 4, "disagree": 0}, "on_each_pair's_order": {"agree": 6, "disagree": 0}}, "r²SCAN against r²SCAN+rVV10": {"on_each_member's_sign": {"agree": 4, "disagree": 0}, "on_each_pair's_order": {"agree": 6, "disagree": 0}, "mean_difference": -3.15, "mean_absolute_difference_as_percent_of_the_mean_size": 9.8, "mean_absolute_difference_in_changes_between_members_as_percent_of_their_mean_size": 11.4}, "PBEsol against r²SCAN+rVV10": {"on_each_member's_sign": {"agree": 4, "disagree": 0}, "on_each_pair's_order": {"agree": 6, "disagree": 0}, "mean_difference": -16.2, "mean_absolute_difference_as_percent_of_the_mean_size": 17.5, "mean_absolute_difference_in_changes_between_members_as_percent_of_their_mean_size": 18.5}, "LDA against r²SCAN+rVV10": {"on_each_member's_sign": {"agree": 4, "disagree": 0}, "on_each_pair's_order": {"agree": 6, "disagree": 0}, "mean_difference": -71.9, "mean_absolute_difference_as_percent_of_the_mean_size": 66.0, "mean_absolute_difference_in_changes_between_members_as_percent_of_their_mean_size": 14.2}, "one-shot HSE06 against r²SCAN+rVV10": {"on_each_member's_sign": {"agree": 4, "disagree": 0}, "on_each_pair's_order": {"agree": 6, "disagree": 0}, "mean_difference": 10.5, "mean_absolute_difference_as_percent_of_the_mean_size": 21.3, "mean_absolute_difference_in_changes_between_members_as_percent_of_their_mean_size": 24.1}}}, {"quantity": "the film's gap, in eV", "methods_and_checks": ["Single points, in VASP unless another code is named, on r²SCAN+rVV10 structures that the learned potential PET-MAD searched, at 0 K with static nuclei. One-shot HSE06 is HSE06's energy and levels on r²SCAN+rVV10's orbitals, without self-consistency. The crystals' ionisation energies in HSE06, one-shot or self-consistent, against 9 from photoemission on oxides and GaN: 7% off on average (our mark is 10%), and 3 are too large in size; the changes between them are 71% off (mark 50%), and 24 of 27 go the right way. This missed our marks. A search with twice the effort, from another seed, found a lower form, by over 0.02 J/m², in 3 of 34 films with an ending or moved ions that keep their phase. The largest gain was 0.09 J/m², or 8% of their mean surface energy. The records give the forms so found, but a film with no such start may have missed as much. With hydrogen on the faces, the levels depend on which of several nearly tied arrangements is lowest. In 33 of our first 94 watered films with several forms, those within 0.1 eV of each other differed by over 0.5 eV in the vacuum's step, and by up to 1.9 eV, or 30% of an ionisation energy. One-shot gaps are wider than self-consistent ones by 10% in TiO2, 32% in CeO2, and within 5% of them in our other compounds that had both."], "members": [{"member": "n = 1", "r²SCAN+rVV10": 1.49, "one-shot HSE06": 2.84}, {"member": "n = 2", "r²SCAN+rVV10": 1.58, "one-shot HSE06": 2.94}, {"member": "n = 3", "note": "It was cut through a plane of cations, which left at least one face grooved or stepped, with its outer plane only partly filled. Its layers here are equal groups of cations in order of their heights as cut, and one may span two planes. It lies on another cut of the crystal than the one that breaks the fewest bonds, on which it ended higher or left its phase. Like films may lie on either cut, and a difference between them can be mainly due to that. The bare film that its change counts from lies on another cut of the crystal, so that change includes rearranging the film from one cut to the other. Some of its molecules are on no cation, and its levels depend on how those are turned, so they aren't compared."}, {"member": "n = 4", "note": "It was cut through a plane of cations, which left at least one face grooved or stepped, with its outer plane only partly filled. Its layers here are equal groups of cations in order of their heights as cut, and one may span two planes. It lies on another cut of the crystal than the one that breaks the fewest bonds, on which it ended higher or left its phase. Like films may lie on either cut, and a difference between them can be mainly due to that. The bare film that its change counts from lies on another cut of the crystal, so that change includes rearranging the film from one cut to the other. Some of its molecules are on no cation, and its levels depend on how those are turned, so they aren't compared."}], "agreement": {"margin": 0.05, "one-shot HSE06 against r²SCAN+rVV10": {"on_each_member's_sign": {"agree": 2, "disagree": 0}, "on_each_pair's_order": {"agree": 1, "disagree": 0}, "mean_difference": 1.35, "mean_absolute_difference_as_percent_of_the_mean_size": 88.3, "mean_absolute_difference_in_changes_between_members_as_percent_of_their_mean_size": 11.1}}}, {"quantity": "the crystal's ionisation energy through the film's faces, as their mean, in eV", "methods_and_checks": ["Single points, in VASP unless another code is named, on r²SCAN+rVV10 structures that the learned potential PET-MAD searched, at 0 K with static nuclei. One-shot HSE06 is HSE06's energy and levels on r²SCAN+rVV10's orbitals, without self-consistency. The crystals' ionisation energies in HSE06, one-shot or self-consistent, against 9 from photoemission on oxides and GaN: 7% off on average (our mark is 10%), and 3 are too large in size; the changes between them are 71% off (mark 50%), and 24 of 27 go the right way. This missed our marks. A search with twice the effort, from another seed, found a lower form, by over 0.02 J/m², in 3 of 34 films with an ending or moved ions that keep their phase. The largest gain was 0.09 J/m², or 8% of their mean surface energy. The records give the forms so found, but a film with no such start may have missed as much. With hydrogen on the faces, the levels depend on which of several nearly tied arrangements is lowest. In 33 of our first 94 watered films with several forms, those within 0.1 eV of each other differed by over 0.5 eV in the vacuum's step, and by up to 1.9 eV, or 30% of an ionisation energy. One-shot gaps are wider than self-consistent ones by 10% in TiO2, 32% in CeO2, and within 5% of them in our other compounds that had both."], "members": [{"member": "n = 1", "r²SCAN+rVV10": 6.34, "one-shot HSE06": 7.4}, {"member": "n = 2", "r²SCAN+rVV10": 5.68, "one-shot HSE06": 6.74}, {"member": "n = 3", "note": "It was cut through a plane of cations, which left at least one face grooved or stepped, with its outer plane only partly filled. Its layers here are equal groups of cations in order of their heights as cut, and one may span two planes. It lies on another cut of the crystal than the one that breaks the fewest bonds, on which it ended higher or left its phase. Like films may lie on either cut, and a difference between them can be mainly due to that. The bare film that its change counts from lies on another cut of the crystal, so that change includes rearranging the film from one cut to the other. Some of its molecules are on no cation, and its levels depend on how those are turned, so they aren't compared."}, {"member": "n = 4", "note": "It was cut through a plane of cations, which left at least one face grooved or stepped, with its outer plane only partly filled. Its layers here are equal groups of cations in order of their heights as cut, and one may span two planes. It lies on another cut of the crystal than the one that breaks the fewest bonds, on which it ended higher or left its phase. Like films may lie on either cut, and a difference between them can be mainly due to that. The bare film that its change counts from lies on another cut of the crystal, so that change includes rearranging the film from one cut to the other. Some of its molecules are on no cation, and its levels depend on how those are turned, so they aren't compared."}], "agreement": {"margin": 0.05, "one-shot HSE06 against r²SCAN+rVV10": {"on_each_member's_sign": {"agree": 2, "disagree": 0}, "on_each_pair's_order": {"agree": 1, "disagree": 0}, "mean_difference": 1.06, "mean_absolute_difference_as_percent_of_the_mean_size": 17.6, "mean_absolute_difference_in_changes_between_members_as_percent_of_their_mean_size": 0.0}}}, {"quantity": "the energy of the change from the bare film, against free H2O at 0 K, in eV for each (H2O taken up)", "methods_and_checks": ["Single points, in VASP unless another code is named, on r²SCAN+rVV10 structures that the learned potential PET-MAD searched, at 0 K with static nuclei. One-shot HSE06 is HSE06's energy and levels on r²SCAN+rVV10's orbitals, without self-consistency. r²SCAN+rVV10's adsorption energies of water, with no vibrations, against 10 heats measured on oxides' powders: 39% off on average (our mark is 25%), and 10 are too large in size; the changes between them are 59% off (mark 50%), and 26 of 33 go the right way. This missed our marks. r²SCAN+rVV10's adsorption energies of water and ammonia, with no vibrations, against 6 from thermal desorption off single faces of TiO2 and MgO: 24% off on average (our mark is 25%), and 5 are too large in size; the changes between them are 40% off (mark 50%), and 6 of 6 go the right way. This met our marks. r²SCAN+rVV10's surface energies with water, against 7 measured on powders: 62% off on average (our mark is 25%), and 0 are too large in size; the changes between them are 92% off (mark 50%), and 13 of 17 go the right way. This missed our marks. A search with twice the effort, from another seed, found a lower form, by over 0.02 J/m², in 3 of 34 films with an ending or moved ions that keep their phase. The largest gain was 0.09 J/m², or 8% of their mean surface energy. The records give the forms so found, but a film with no such start may have missed as much."], "members": [{"member": "n = 1", "r²SCAN+rVV10": -1.424, "r²SCAN": -1.292, "PBEsol": -1.306, "LDA": -1.66, "one-shot HSE06": -1.115}, {"member": "n = 2", "r²SCAN+rVV10": -1.397, "r²SCAN": -1.266, "PBEsol": -1.257, "LDA": -1.647, "one-shot HSE06": -1.111}, {"member": "n = 3", "note": "It was cut through a plane of cations, which left at least one face grooved or stepped, with its outer plane only partly filled. Its layers here are equal groups of cations in order of their heights as cut, and one may span two planes. It lies on another cut of the crystal than the one that breaks the fewest bonds, on which it ended higher or left its phase. Like films may lie on either cut, and a difference between them can be mainly due to that. The bare film that its change counts from lies on another cut of the crystal, so that change includes rearranging the film from one cut to the other. Some of its molecules are on no cation, and its levels depend on how those are turned, so they aren't compared.", "r²SCAN+rVV10": -1.21, "r²SCAN": -1.087, "PBEsol": -1.028, "LDA": -1.383, "one-shot HSE06": -0.94}, {"member": "n = 4", "note": "It was cut through a plane of cations, which left at least one face grooved or stepped, with its outer plane only partly filled. Its layers here are equal groups of cations in order of their heights as cut, and one may span two planes. It lies on another cut of the crystal than the one that breaks the fewest bonds, on which it ended higher or left its phase. Like films may lie on either cut, and a difference between them can be mainly due to that. The bare film that its change counts from lies on another cut of the crystal, so that change includes rearranging the film from one cut to the other. Some of its molecules are on no cation, and its levels depend on how those are turned, so they aren't compared.", "r²SCAN+rVV10": -1.065, "r²SCAN": -0.952, "PBEsol": -0.913, "LDA": -1.232, "one-shot HSE06": -0.82}], "agreement": {"margin": 0.03, "all methods": {"on_each_member's_sign": {"agree": 4, "disagree": 0}, "on_each_pair's_order": {"agree": 5, "disagree": 0, "too_close_to_tell": 1}}, "r²SCAN against r²SCAN+rVV10": {"on_each_member's_sign": {"agree": 4, "disagree": 0}, "on_each_pair's_order": {"agree": 5, "disagree": 0, "too_close_to_tell": 1}, "mean_difference": 0.125, "mean_absolute_difference_as_percent_of_the_mean_size": 9.8, "mean_absolute_difference_in_changes_between_members_as_percent_of_their_mean_size": 5.1}, "PBEsol against r²SCAN+rVV10": {"on_each_member's_sign": {"agree": 4, "disagree": 0}, "on_each_pair's_order": {"agree": 5, "disagree": 0, "too_close_to_tell": 1}, "mean_difference": 0.148, "mean_absolute_difference_as_percent_of_the_mean_size": 11.6, "mean_absolute_difference_in_changes_between_members_as_percent_of_their_mean_size": 16.1}, "LDA against r²SCAN+rVV10": {"on_each_member's_sign": {"agree": 4, "disagree": 0}, "on_each_pair's_order": {"agree": 5, "disagree": 0, "too_close_to_tell": 1}, "mean_difference": -0.207, "mean_absolute_difference_as_percent_of_the_mean_size": 16.2, "mean_absolute_difference_in_changes_between_members_as_percent_of_their_mean_size": 24.7}, "one-shot HSE06 against r²SCAN+rVV10": {"on_each_member's_sign": {"agree": 4, "disagree": 0}, "on_each_pair's_order": {"agree": 5, "disagree": 0, "too_close_to_tell": 1}, "mean_difference": 0.277, "mean_absolute_difference_as_percent_of_the_mean_size": 21.8, "mean_absolute_difference_in_changes_between_members_as_percent_of_their_mean_size": 16.5}}}, {"quantity": "the mean surface stress, in N/m", "methods_and_checks": ["Single points, in VASP unless another code is named, on r²SCAN+rVV10 structures that the learned potential PET-MAD searched, at 0 K with static nuclei. One-shot HSE06 is HSE06's energy and levels on r²SCAN+rVV10's orbitals, without self-consistency. It hasn't been checked against measurements. A search with twice the effort, from another seed, found a lower form, by over 0.02 J/m², in 3 of 34 films with an ending or moved ions that keep their phase. The largest gain was 0.09 J/m², or 8% of their mean surface energy. The records give the forms so found, but a film with no such start may have missed as much."], "members": [{"member": "n = 1", "r²SCAN+rVV10": 0.68}, {"member": "n = 2", "r²SCAN+rVV10": 2.19}, {"member": "n = 3", "note": "It was cut through a plane of cations, which left at least one face grooved or stepped, with its outer plane only partly filled. Its layers here are equal groups of cations in order of their heights as cut, and one may span two planes. It lies on another cut of the crystal than the one that breaks the fewest bonds, on which it ended higher or left its phase. Like films may lie on either cut, and a difference between them can be mainly due to that. The bare film that its change counts from lies on another cut of the crystal, so that change includes rearranging the film from one cut to the other. Some of its molecules are on no cation, and its levels depend on how those are turned, so they aren't compared.", "r²SCAN+rVV10": 0.03}, {"member": "n = 4", "note": "It was cut through a plane of cations, which left at least one face grooved or stepped, with its outer plane only partly filled. Its layers here are equal groups of cations in order of their heights as cut, and one may span two planes. It lies on another cut of the crystal than the one that breaks the fewest bonds, on which it ended higher or left its phase. Like films may lie on either cut, and a difference between them can be mainly due to that. The bare film that its change counts from lies on another cut of the crystal, so that change includes rearranging the film from one cut to the other. Some of its molecules are on no cation, and its levels depend on how those are turned, so they aren't compared.", "r²SCAN+rVV10": 0.52}]}, {"quantity": "the polar shift in the film's middle, as a percentage of the crystal's", "methods_and_checks": ["Single points, in VASP unless another code is named, on r²SCAN+rVV10 structures that the learned potential PET-MAD searched, at 0 K with static nuclei. One-shot HSE06 is HSE06's energy and levels on r²SCAN+rVV10's orbitals, without self-consistency. It hasn't been checked against measurements. A search with twice the effort, from another seed, found a lower form, by over 0.02 J/m², in 3 of 34 films with an ending or moved ions that keep their phase. The largest gain was 0.09 J/m², or 8% of their mean surface energy. The records give the forms so found, but a film with no such start may have missed as much. With hydrogen on the faces, the levels depend on which of several nearly tied arrangements is lowest. In 33 of our first 94 watered films with several forms, those within 0.1 eV of each other differed by over 0.5 eV in the vacuum's step, and by up to 1.9 eV, or 30% of an ionisation energy."], "members": [{"member": "n = 1", "r²SCAN+rVV10": 100.0}, {"member": "n = 2", "r²SCAN+rVV10": 100.0}, {"member": "n = 3", "note": "It was cut through a plane of cations, which left at least one face grooved or stepped, with its outer plane only partly filled. Its layers here are equal groups of cations in order of their heights as cut, and one may span two planes. It lies on another cut of the crystal than the one that breaks the fewest bonds, on which it ended higher or left its phase. Like films may lie on either cut, and a difference between them can be mainly due to that. The bare film that its change counts from lies on another cut of the crystal, so that change includes rearranging the film from one cut to the other. Some of its molecules are on no cation, and its levels depend on how those are turned, so they aren't compared.", "r²SCAN+rVV10": 100.0}, {"member": "n = 4", "note": "It was cut through a plane of cations, which left at least one face grooved or stepped, with its outer plane only partly filled. Its layers here are equal groups of cations in order of their heights as cut, and one may span two planes. It lies on another cut of the crystal than the one that breaks the fewest bonds, on which it ended higher or left its phase. Like films may lie on either cut, and a difference between them can be mainly due to that. The bare film that its change counts from lies on another cut of the crystal, so that change includes rearranging the film from one cut to the other. Some of its molecules are on no cation, and its levels depend on how those are turned, so they aren't compared.", "r²SCAN+rVV10": 100.0}]}]}